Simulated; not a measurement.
{"formula": "SrPt(BO3)2", "space_group": "R-3", "property": "phonon spectrum", "method": {"name": "harmonic phonons by finite displacements in r²SCAN", "program": "The DFT code for the forces and phonopy 4.13 for the interpolation, with our own scripts for the force constants and sums", "known_error": "In our tests of r²SCAN on insulators without moments, the highest optical frequency at Γ, without any longitudinal shift, was typically 1.3% from the measured one (91 crystals) and the entropy at 298 K 1.2% (62), with nine in ten within about 6 and 4%, but one soft polar mode was 30% too low."}, "notes": ["The force constants are from frozen waves at 8 distinct wavevectors, on a superlattice that is at least 15 Å across.", "The LO–TO splitting is from Born charges and ε∞ found by perturbation theory with r²SCAN.", "The optical frequencies at Γ are without the shift of the longitudinal modes.", "The sums over the modes are given whether or not the crystal survives to each temperature, and leave out anharmonicity and thermal expansion.", "An instability between the calculated wavevectors could be missed, as could a weak one to a uniform strain.", "The Debye temperature is that of a Debye spectrum with the same mean frequency, and can lie far from the usual one, which rests on the sound waves.", "The dispersion's lines are in the reciprocal axes of the conventional cell, and run from Γ up to the wave that doubles the primitive cell. A point with * is interpolated, which is least sure for the lowest branches, and can make a real mode imaginary. At ζ = 0 the longitudinal modes have their shift for that direction.", "Wavevectors q are in the reciprocal axes of the conventional cell.", "The values leave out spin–orbit coupling.", "The remaining notes are on the crystal's structure and ground state.", "In our tests on compounds of Rh, Ir, Pd, Pt or Au with oxygen or a halogen, the gap in r²SCAN was typically 30 to 50% narrower than HSE06's, which may itself be too wide."], "values": {"has_imaginary_modes": false, "highest_frequency_cm-1": 1353, "optical_frequencies_at_gamma_cm-1": [121, 121, 171, 207, 207, 245, 246, 246, 270, 415, 415, 433, 433, 439, 450, 659, 659, 664, 664, 745, 747, 950, 958, 1206, 1206, 1276, 1276], "highest_longitudinal_frequency_at_gamma_cm-1": 1351, "frequencies_at_zone_boundary_cm-1": {"q = (0, 0, 3/2)": [64, 64, 97, 97, 109, 182, 200, 200, 241, 263, 263, 280, 406, 406, 440, 440, 452, 456, 656, 656, 667, 667, 750, 776, 951, 959, 1211, 1211, 1269, 1269], "q = (0, 1/2, 1)": [75, 95, 117, 135, 156, 157, 191, 204, 240, 261, 285, 300, 386, 396, 403, 407, 442, 454, 651, 663, 671, 684, 737, 750, 958, 963, 1222, 1227, 1270, 1343], "q = (1/2, 0, 1/2)": [94, 100, 128, 130, 133, 158, 194, 207, 238, 255, 278, 300, 385, 398, 403, 413, 442, 457, 650, 653, 678, 692, 736, 748, 957, 963, 1223, 1234, 1272, 1337]}, "dispersion_cm-1": {"(ζ, 0, 0)": {"ζ = 0": [0, 0, 0, 121, 140, 171, 207, 207, 245, 246, 250, 270, 415, 415, 433, 439, 450, 464, 659, 659, 664, 672, 745, 747, 950, 958, 1206, 1276, 1276, 1351], "ζ = 3/4": [65, 77, 104, 115, 129, 170, 188, 218, 231, 263, 271, 285, 392, 405, 419, 435, 446, 450, 658, 662, 668, 677, 743, 757, 955, 958, 1217, 1248, 1274, 1304], "ζ = 3/2": [75, 95, 117, 135, 156, 157, 191, 204, 240, 261, 285, 300, 386, 396, 403, 407, 442, 454, 651, 663, 671, 684, 737, 750, 958, 963, 1222, 1227, 1270, 1343]}, "(ζ, ζ, 0)": {"ζ = 0": [0, 0, 0, 121, 140, 171, 207, 207, 245, 246, 250, 270, 415, 415, 433, 439, 450, 464, 659, 659, 664, 672, 745, 747, 950, 958, 1206, 1276, 1276, 1351], "ζ = 1/3*": [79, 110, 122, 130, 150, 154, 202, 205, 239, 266, 272, 283, 392, 395, 399, 422, 440, 442, 653, 667, 675, 682, 743, 743, 958, 959, 1222, 1248, 1262, 1338], "ζ = 1/2": [75, 95, 117, 135, 156, 157, 191, 204, 240, 261, 285, 300, 386, 396, 403, 407, 442, 454, 651, 663, 671, 684, 737, 750, 958, 963, 1222, 1227, 1270, 1343]}, "(0, 0, ζ)": {"ζ = 0": [0, 0, 0, 121, 121, 207, 207, 218, 245, 246, 246, 275, 415, 415, 433, 433, 450, 459, 659, 659, 664, 664, 745, 780, 950, 959, 1206, 1206, 1276, 1276], "ζ = 3/4*": [37, 37, 71, 111, 111, 203, 203, 205, 243, 256, 256, 277, 410, 410, 437, 437, 450, 458, 657, 657, 666, 666, 747, 779, 951, 959, 1207, 1207, 1274, 1274], "ζ = 3/2": [64, 64, 97, 97, 109, 182, 200, 200, 241, 263, 263, 280, 406, 406, 440, 440, 452, 456, 656, 656, 667, 667, 750, 776, 951, 959, 1211, 1211, 1269, 1269]}}, "density_of_states": {"bin_width_cm-1": 100, "percent_of_modes": [6, 17, 17, 4, 16, 0, 13, 7, 0, 7, 0, 0, 10, 3]}, "mean_frequency_cm-1": 527, "mean_frequency_by_element_cm-1": {"Sr": 135, "Pt": 201, "B": 890, "O": 526}, "debye_temperature_of_the_mean_frequency_K": 1011, "widest_gap_cm-1": 243, "branch_groups": [{"branches": 8, "range_cm-1": [0, 223], "kinetic_energy_percent": {"Sr": 36, "O": 34, "Pt": 27}}, {"branches": 4, "range_cm-1": [231, 300], "kinetic_energy_percent": {"O": 85}}, {"branches": 6, "range_cm-1": [381, 464], "kinetic_energy_percent": {"O": 74, "B": 17}}, {"branches": 4, "range_cm-1": [650, 692], "kinetic_energy_percent": {"O": 91}}, {"branches": 2, "range_cm-1": [735, 780], "kinetic_energy_percent": {"B": 62, "O": 37}}, {"branches": 2, "range_cm-1": [950, 963], "kinetic_energy_percent": {"O": 99}}, {"branches": 4, "range_cm-1": [1206, 1353], "kinetic_energy_percent": {"B": 72, "O": 28}}], "zero_point_energy_meV_per_atom": 98.1, "vibrational_free_energy_meV_per_atom": {"50 K": 98, "100 K": 97, "200 K": 89, "298 K": 76, "600 K": 4, "1000 K": -141}, "vibrational_entropy_J_per_K_mol_atoms": {"50 K": 1.1, "100 K": 4.1, "200 K": 10.4, "298 K": 15.9, "600 K": 28.9, "1000 K": 40.3}, "isochoric_heat_capacity_J_per_K_mol_atoms": {"50 K": 2.5, "100 K": 6.4, "200 K": 12.0, "298 K": 15.6, "600 K": 21.1, "1000 K": 23.3}, "isochoric_specific_heat_at_298_K_J_per_g_K": 0.39, "mean_on_site_force_constant_N_per_m": {"Sr": 114, "Pt": 720, "B": 602, "O": 352}, "rms_displacement_along_one_axis_at_298_K_Å": {"Sr": 0.084, "Pt": 0.06, "B": 0.074, "O": 0.088}, "rms_displacement_along_one_axis_at_0_K_Å": {"Sr": 0.04, "Pt": 0.026, "B": 0.051, "O": 0.056}, "rms_displacement_by_axis_at_298_K_Å": {"Sr": {"c": 0.076, "perpendicular to c": 0.088}, "Pt": {"c": 0.069, "perpendicular to c": 0.054}, "B": {"c": 0.082, "perpendicular to c": 0.07}, "O": {"c": 0.102, "perpendicular to c": 0.079}}}, "structure": {"cell": {"a": 4.86, "c": 16.907}, "sites": [["Sr", "3a", 0, 0, 0], ["Pt", "3b", 0, 0, 0.5], ["B", "6c", 0, 0, 0.23], ["O", "18f", 0.0338, 0.405, 0.9023]], "relaxed_in": "r²SCAN", "starting_structure": "a calculated one, made by putting other elements into a structure from the Materials Project or the Crystallography Open Database and relaxing it with the learned potential PET-OMat"}, "ground_state": {"method": "r²SCAN", "program": "dft", "energy_above_hull_meV_per_atom": 17, "magnetic_order": "none"}, "notes_on_the_results": {"notes": ["The zone's boundary is listed only where a wave doubles the cell. The softest mode there has 63% of its kinetic energy on Pt and 30% on O, and moves the atoms mostly perpendicular to c."]}, "run_times": {"this_property": ["r²SCAN single point, 13 runs (10 atoms, 256 k-points): 12 to 72 s each on 4 vCPUs, summing to 9.0 min.", "r²SCAN single point, 98 runs: from 10 s (20 atoms, 128 k-points) to 82 s (40 atoms, 64 k-points) on 16 vCPUs, summing to 59 min.", "r²SCAN DFPT permittivity and Born charges with their ground state (10 atoms, 196 k-points, further k-points of its own for the field's response): 8 s on 16 vCPUs (AMD EPYC).", "phonopy, phonon spectrum and thermal properties from given force constants (10 atoms): 5 s on 4 vCPUs (Intel Xeon).", "phonopy, phonon density of states from given force constants (10 atoms): 3 s on 4 vCPUs (Intel Xeon).", "phonopy, phonon dispersion from given force constants (10 atoms): 1 s on 4 vCPUs (Intel Xeon).", "Together these used 16 vCPU-hours."]}}